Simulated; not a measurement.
{"material": "amorphous Si₇₆Mg₂₄ oxide", "nominal_atomic_percent": {"Mg": 8.7, "O": 63.77, "Si": 27.54}, "how_its_cells_were_made": "The learned potential PET-MAD-S 1.6 cooled 6 melts of about 101 atoms (starting temperature 4000 to 4500 K) at 88 to 99 K/ps, with its pressure corrected to DFT's, to 45% of their starting temperature, and then to 300 K in a few ps. VASP, in r²SCAN+rVV10 without spin, then relaxed each glass's atoms and volume at 0 K. Springs kept the hot anions from pairing. So fast a quench leaves more disorder than a real glass has, and the composition may really crystallise or unmix.", "cell": "Number 1 of 6. One cell's values scatter about the glass's.", "atoms_in_the_cell": {"Mg": 9, "O": 65, "Si": 28}, "structure": {"method": "A learned potential's quench, last relaxed in r²SCAN+rVV10 by our DFT code.", "cubic_cell_side_angstrom": 11.181, "positions_angstrom": {"Mg": [[5.5, 5.11, 5.51], [1.47, 8.14, 7.41], [8.04, 5.02, 7.09], [11.06, 5.14, 6.43], [1.52, 8.63, 1.93], [4.57, 2.98, 3.55], [0.91, 1.53, 6.2], [3.71, 8.54, 4.89], [1.2, 7.9, 10.26]], "O": [[10.2, 0.85, 2.45], [2.19, 8.04, 3.8], [3.31, 8.59, 6.86], [9.85, 6.54, 1.22], [0.82, 6.76, 5.78], [6.99, 6.57, 1.5], [3.06, 5.14, 10.31], [5.88, 8.11, 7.81], [0.78, 0.5, 9.83], [9.53, 0.54, 11.17], [1.03, 0.97, 4.19], [4.15, 6.52, 8.41], [9.72, 5.93, 7.75], [9.34, 4.1, 5.98], [10.52, 2.87, 4.08], [9.58, 0.34, 8.65], [8.93, 6.07, 3.69], [9.08, 7.94, 5.53], [1.54, 6.56, 8.67], [0.05, 5.02, 2.78], [5.15, 1.89, 8.17], [5.71, 4.41, 2.81], [0.18, 9.2, 5.27], [8.87, 4.74, 10.38], [7.66, 10.58, 3.7], [3.87, 3.92, 5.2], [8.24, 7.99, 8.69], [10.36, 7.35, 9.98], [2.42, 4.76, 1.62], [9.09, 10.4, 6.36], [1.0, 2.65, 2.1], [6.48, 3.75, 6.72], [2.96, 4.39, 7.75], [7.24, 6.05, 5.68], [5.2, 9.86, 4.04], [2.25, 7.24, 0.61], [10.54, 8.47, 7.61], [7.22, 3.2, 9.12], [2.89, 1.99, 6.69], [10.02, 1.63, 6.31], [3.03, 10.48, 4.76], [1.9, 10.5, 2.25], [4.81, 0.36, 6.16], [0.9, 11.14, 7.25], [6.34, 9.15, 1.74], [0.2, 4.4, 0.21], [6.38, 4.44, 0.16], [1.62, 9.3, 9.04], [8.5, 8.55, 0.44], [5.81, 1.24, 3.95], [1.16, 3.63, 6.03], [4.66, 6.87, 5.72], [8.16, 1.99, 4.51], [3.2, 0.19, 8.52], [10.36, 2.6, 9.76], [7.06, 7.99, 3.93], [0.06, 8.76, 0.62], [6.26, 7.91, 10.49], [11.01, 7.58, 3.28], [4.56, 6.09, 1.11], [9.39, 2.94, 1.02], [7.6, 1.34, 7.27], [6.93, 5.79, 8.99], [3.55, 1.19, 3.53], [7.67, 1.27, 1.97]], "Si": [[9.16, 1.36, 1.32], [1.62, 10.85, 8.65], [7.0, 8.02, 0.76], [0.81, 7.82, 4.57], [10.0, 9.09, 6.17], [4.55, 0.17, 4.55], [7.29, 4.54, 10.02], [10.42, 0.97, 9.87], [8.06, 7.0, 4.72], [9.04, 0.61, 7.18], [2.85, 5.63, 8.79], [10.21, 6.27, 2.75], [9.97, 7.89, 0.32], [0.91, 4.22, 1.67], [6.61, 9.39, 3.33], [9.41, 2.73, 5.22], [2.75, 3.62, 6.34], [3.06, 5.86, 0.59], [4.48, 7.53, 7.19], [6.57, 2.54, 7.76], [0.09, 1.83, 3.15], [5.92, 5.31, 1.49], [9.7, 7.34, 8.49], [6.75, 7.47, 9.01], [4.01, 1.03, 7.42], [10.0, 3.71, 10.9], [7.37, 0.99, 3.54], [2.28, 0.08, 3.55]]}}, "density": {"method": "The volume that VASP's r²SCAN+rVV10 gave after the learned potential's quench.", "known_error": "It was 4% from the measured density (root mean square) in 45 oxide glasses and dense films.", "g_per_cm3": 2.43}, "thermal_conductivity": {"method": "Calculated by the harmonic theory of Allen and Feldman, in r²SCAN+rVV10 without spin, by our plane-wave PAW DFT code. That relaxed the cell's atoms again at its volume, to 0.003 eV/Å, and found its force constants by perturbation theory, at 500 eV and Γ. They were interpolated to 4×4×4 wavevectors, with the long-ranged forces of the Born charges. A mode's diffusivity sums its couplings to the others by the heat flux, and we gave that sum's delta function a Gaussian's standard deviation of 1.4 meV, which is four spacings of the lower half of the modes. The modes have Bose–Einstein statistics, and the structure is frozen at every temperature. Anharmonicity, the long free paths of sound waves, any electrons' heat and a film's interfaces are left out.", "known_error": "It usually reads low, and it failed its check on films. For about 55 bulk oxide glasses at room temperature, it gave a median 0.8 of the measured value, and 0.65 to 1.1 for eight in ten. About a quarter of those were measured as diffusivities, which we multiplied by our own heat capacities. For 19 oxide and nitride films the median was 0.8 too, but that range was 0.5 to 1.6, and it predicted the changes between one laboratory's films no better than assuming none. In–Zn and In–Ga–Zn oxides read 0.45 to 0.75, and no oxide of Hf or Zr could be checked. Other temperatures are nearly unchecked, and the cold values can be much lower still, as Si₃N₄'s was at 100 K.", "at_300_k_w_per_m_k": 0.964, "along_x_y_and_z_at_300_k_w_per_m_k": [0.983, 0.885, 1.03], "by_temperature_w_per_m_k": {"100 K": 0.464, "150 K": 0.663, "200 K": 0.798, "250 K": 0.894, "300 K": 0.964, "400 K": 1.06, "500 K": 1.12, "600 K": 1.16}}, "dielectric_response": {"method": "Perturbation theory in r²SCAN+rVV10 by our DFT code, on a shifted 2×2×2 mesh, with the ions' part from the harmonic modes at Γ. One soft mode can dominate that part in a cell.", "known_error": "These weren't themselves checked against measurements. In 356 oxide cells both constants were a median 2% above those of a method in VASP, whose static constant erred by about 25% against measured oxides. That one was 1.6 to 1.8 times too high for five of nine films with much La or Zr, and only 0.4 to 0.6 of the four highest measured constants, those of Nb₂O₅, SrTa₂O₆, LaLuO₃ and a bismuth borate.", "electronic_dielectric_constant": 2.29, "static_dielectric_constant": 4.64, "mean_born_charges_e": {"Mg": 1.99, "O": -1.63, "Si": 3.14}}, "run_times": ["r²SCAN+rVV10 relaxation, perturbation theory with a field and Allen–Feldman sums in our DFT code (102 atoms): 406 s on 16 vCPUs (AMD EPYC)."]}